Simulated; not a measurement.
{"material": "amorphous Fe₅₇Si₂₀P₁₈B₅", "nominal_atomic_percent": {"B": 5.0, "Fe": 57.0, "P": 18.0, "Si": 20.0}, "how_its_cells_were_made": "The learned potential PET-OMat-S 1.0 cooled 4 melts of about 100 atoms (starting temperature 2200 to 2500 K) at 60 to 69 K/ps, with its pressure corrected to DFT's, to 45% of their starting temperature, and then to 300 K in a few ps. VASP, in r²SCAN at one k-point, with collinear spin from a ferromagnetic start, then relaxed each glass's atoms and volume at 0 K. So fast a quench leaves more disorder than a real glass has, and the composition may really crystallise or unmix.", "cell": "Number 4 of 4. One cell's values scatter about the glass's.", "atoms_in_the_cell": {"B": 5, "Fe": 59, "P": 19, "Si": 21}, "structure": {"method": "A learned potential's quench, relaxed in r²SCAN by VASP.", "cubic_cell_side_angstrom": 10.684, "positions_angstrom": {"B": [[6.8, 6.13, 2.27], [5.38, 1.82, 2.42], [2.69, 10.5, 10.52], [4.67, 4.88, 4.87], [2.64, 10.21, 3.06]], "Fe": [[8.01, 7.04, 3.77], [3.37, 4.96, 3.17], [2.01, 9.06, 1.51], [9.13, 8.41, 0.07], [6.45, 1.0, 7.46], [4.31, 8.63, 5.75], [8.31, 10.6, 1.25], [0.07, 7.34, 2.59], [0.3, 0.58, 7.56], [9.12, 5.74, 5.74], [7.19, 10.45, 9.38], [1.85, 7.31, 7.1], [0.17, 7.29, 9.02], [7.73, 3.43, 6.42], [9.59, 3.64, 2.33], [8.48, 8.27, 5.93], [4.91, 3.28, 8.7], [4.36, 6.89, 10.07], [2.99, 4.39, 0.04], [1.91, 3.7, 4.79], [8.77, 6.07, 1.56], [2.73, 0.69, 8.33], [6.83, 6.54, 0.06], [5.39, 6.49, 3.79], [0.78, 9.7, 3.63], [10.03, 1.2, 2.92], [5.31, 2.86, 0.61], [3.57, 4.18, 6.57], [4.1, 1.03, 6.0], [10.04, 2.26, 9.3], [0.84, 5.1, 1.66], [9.09, 4.09, 10.66], [1.01, 3.28, 7.35], [2.98, 6.24, 5.3], [6.06, 9.09, 3.25], [9.54, 4.69, 7.99], [8.79, 1.19, 5.5], [6.35, 8.82, 7.32], [2.21, 1.27, 3.99], [5.29, 6.29, 6.27], [6.21, 9.13, 0.52], [0.79, 9.66, 10.12], [3.19, 1.87, 10.42], [3.26, 2.85, 2.09], [0.04, 9.21, 6.11], [3.52, 8.39, 3.33], [7.48, 6.49, 7.5], [9.19, 8.93, 8.31], [4.16, 0.23, 1.74], [3.27, 8.98, 8.71], [5.84, 3.58, 3.48], [2.79, 6.75, 1.29], [7.3, 4.6, 9.05], [5.04, 5.19, 1.54], [6.49, 10.36, 5.28], [10.06, 3.66, 5.06], [7.45, 2.16, 1.96], [1.6, 0.72, 1.6], [0.79, 2.84, 0.71]], "P": [[9.75, 8.45, 4.17], [5.29, 4.91, 10.05], [2.75, 3.33, 8.64], [9.67, 2.48, 7.11], [1.99, 1.67, 6.22], [1.19, 9.23, 8.0], [8.17, 10.3, 6.95], [4.65, 10.26, 7.49], [1.93, 6.7, 3.4], [3.98, 7.01, 7.82], [6.42, 7.92, 5.22], [1.11, 1.14, 9.95], [0.24, 0.53, 5.07], [10.18, 7.16, 6.99], [5.96, 4.49, 7.23], [9.3, 1.89, 0.75], [6.25, 0.67, 0.84], [1.01, 2.87, 2.92], [7.18, 8.17, 9.31]], "Si": [[7.81, 2.43, 8.69], [9.44, 0.05, 9.84], [6.14, 1.99, 5.36], [6.95, 5.16, 4.97], [5.13, 7.47, 1.7], [3.91, 8.94, 0.25], [7.68, 0.41, 3.47], [5.27, 1.21, 9.46], [4.03, 2.82, 4.51], [9.81, 5.53, 3.57], [4.39, 10.57, 4.1], [10.35, 9.7, 1.62], [0.93, 5.28, 6.27], [8.06, 2.91, 4.0], [7.2, 4.3, 1.45], [2.08, 8.56, 5.18], [2.17, 6.35, 9.53], [7.87, 8.32, 1.91], [8.98, 6.26, 9.78], [0.7, 4.31, 9.54], [0.61, 7.43, 0.46]]}}, "density": {"method": "The volume that VASP's r²SCAN gave after the learned potential's quench.", "known_error": "Against 31 measured amorphous metals it was 3% high on average, and its root-mean-square error in a change was 9%.", "g_per_cm3": 6.16}}